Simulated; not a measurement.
{"formula": "Mg3Rh2Pd", "space_group": "P4/mmm", "property": "electric field gradients and quadrupole couplings", "method": {"name": "r²SCAN", "program": "our DFT code", "known_error": "In our tests on 74 crystals, 83 quadrupole couplings of various elements lay typically 10% from the measured ones, and within 25% four times in five, though small ones can be far off."}, "notes": ["The gradients are for atoms at rest. Vzz is the tensor's principal value of largest size. A coupling is the size of eQVzz/h, for the isotope's tabulated quadrupole moment Q (Stone, IAEA, INDC(NDS)-0833, 2021). A site's number counts its element's sites in the structure's order.", "The gradient at Pd is what is left of large parts that cancel. In our repeats of gradients over 0.3 × 10²¹ V/m² that passed our other checks, our DFT code's and VASP's sizes differed by over a quarter at 3 of 36 sites of Pd and 12 of 55 of Pt."], "caution": "Some of these results are doubtful; see the notes after them.", "values": {"sites": {"Mg1": {"Vzz_1e21_V_per_m2": -0.05, "asymmetry": 0.0, "Vzz_axis": "along c", "isotope": "25Mg", "quadrupole_coupling_size_MHz": 0.249, "highest_NQR_line_MHz": 0.075}, "Mg2": {"Vzz_1e21_V_per_m2": 0.18, "asymmetry": 0.0, "Vzz_axis": "along c", "isotope": "25Mg", "quadrupole_coupling_size_MHz": 0.854, "highest_NQR_line_MHz": 0.256}, "Rh": {"Vzz_1e21_V_per_m2": 0.38, "asymmetry": 0.0}, "Pd": {"Vzz_1e21_V_per_m2": -3.52, "asymmetry": 0.0, "isotope": "105Pd", "quadrupole_coupling_size_MHz": 56.1, "highest_NQR_line_MHz": 16.8}}}, "structure": {"cell": {"a": 3.113, "c": 9.3}, "sites": [["Mg", "1a", 0, 0, 0], ["Mg", "2g", 0, 0, 0.3262], ["Rh", "2h", 0.5, 0.5, 0.1656], ["Pd", "1d", 0.5, 0.5, 0.5]], "relaxed_in": "r²SCAN", "starting_structure": "a calculated one from the Alexandria database"}, "ground_state": {"method": "r²SCAN", "program": "our DFT code", "energy_above_hull_meV_per_atom": 1, "magnetic_order": "none"}, "notes_on_the_results": {"notes": ["At Mg1, a coarser mesh of k-points changes the gradient by 31%.", "At Rh and Pd, a coarser mesh of k-points may change the gradient by up to a quarter, or by 0.04 × 10²¹ V/m² where it is small."]}, "run_times": {"this_property": ["Our DFT code, r²SCAN single point with electric field gradients (6 atoms, 4,332 k-points): 12 s on 16 vCPUs (AMD EPYC).", "Our DFT code, r²SCAN single point with electric field gradients (6 atoms, 2,000 k-points): 15 s on 4 vCPUs (AMD EPYC).", "Together these used 4.2 vCPU-minutes."]}}